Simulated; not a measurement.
{"property": "capture of carriers at a defect's level", "host": "4H-SiC", "formula": "SiC", "space_group": "P6_3mc", "defect": "As on a site of Si next to N on a site of C", "symbol": "As_Si–N_C", "level": "(+1/0)", "lies_on": "the hexagonal site of C and the quasi-cubic site of Si", "series": ["Capture at the levels of As_Si–N_C in 4H-SiC", "Capture at the (+1/0) level of As_Si in 4H-SiC, alone and with a neighbouring defect", "Capture at the (+1/0) level of N_C in 4H-SiC, alone and with a neighbouring defect"], "method": "Every value is calculated by DFT, and not measured, in our plane-wave PAW DFT code. Each is under its method's name: the screened hybrid HSE06; DD-r²SCAN, which is r²SCAN with a share of 1/ε∞ = 0.151 of unscreened exact exchange; the middle-range hybrid HISS; or plain r²SCAN, whose gap is too narrow. The cell has 160 sites, on r²SCAN's lattice, with a shifted 2×2×2 k-mesh and smooth cutoffs centred on 480 eV (HSE06 and HISS) and 510 eV (DD-r²SCAN and r²SCAN). Each charge's start came from a search of many sites, shapes and spins in r²SCAN and HSE06, on an earlier build. HSE06 relaxed those starts. To find two states that a downhill path joins, one charge's structure is then given the other charge and relaxed. Each method relaxed both states at those spins, and followed each along the line through the minima, with closed shells kept unpolarised. Lower electronic states were searched for at both minima's structures, and not at the other points. The points take a looser SCF tolerance than the default, which moved a test's energy by under 0.2 meV. Where the carrier leaves its orbital on the defect, the difference of the two curves is extended as a straight line. Levels have Kumagai and Oba's correction (Phys. Rev. B 89, 195205), and count from that method's own band edges. The ions beyond the cell are added, as a second vibration that a point charge displaces, to the relaxation energies, Huang–Rhys factors, light, barriers and cross-sections. Cross-sections follow Alkauskas, Yan and Van de Walle (Phys. Rev. B 90, 075202), on each method's anharmonic curves. All take HSE06's electron–phonon coupling with the bands within 26 meV of the edge, uncorrected for the cell's charge, and a point charge's Sommerfeld factor at HSE06's harmonic mean mass. That analysis is by our own code. There is no spin–orbit coupling, dispersion term, vibrational entropy or narrowing of the gap by vibrations.", "lab_check": {"result": "This kind missed most of the marks that were set before it was compared with measurements. Only its levels passed. The figures are HSE06's, mostly for Si, Ge and GaN, and no gate oxide or silicon nitride was checked.", "levels": "Passed in HSE06 and DD-r²SCAN, and missed in the other two. 55 of 57 were found, and missed by 0.13 eV on average (10% of the gap), and by up to 0.67. DD-r²SCAN's missed by 0.13, HISS's by 0.18 and r²SCAN's by 0.28. Differences within a host missed by 0.14 eV, which is 90% of their mean size, though those over 0.2 eV had the right sign in 93% of pairs. The only three in oxides (Ga₂O₃ and ZnO) were all about 0.4 eV too shallow (34 to 71% of their depth). HSE06's gaps of GaN and AlN are 8% too narrow, and the other hybrids' 5 to 16% too wide. Oxides' gaps may be further off.", "relaxation_energies": "Missed. 20 were too large by 0.17 eV on average (53% of the measured mean), as an offset and not a factor, and the other hybrids' were larger still. In GaN about 0.07 eV of that comes from how the measured ones are defined. Changes within a host were good to 28%, and those over 0.1 eV had the right sign in 96% of pairs. Ten phonon energies were 37% too low, largely as they leave out the ions beyond the cell.", "light": "Missed. All 16 energies were too low, by 0.45 eV on average (17%; DD-r²SCAN's missed by 12% and HISS's by 11%) and by up to 1.3 in ZnO, though changes over 0.2 eV within a host all had the right sign. Ten widths in GaN were within 11% on average, but their order was unreliable.", "cross_sections": "Missed badly. 30 of 44 got a value. The 16 that release under three times their relaxation energy were off by a median factor of 10, and by up to 10⁵. The other 14 were off by a median factor of about 6,000, and by up to 10¹⁰ or more, nearly all too low, as were all 7 at attractive centres.", "barriers": "Missed. The cross-sections' own had a value for only 11, which missed by 0.02 eV on average, or as much as their size. Of the 16 classical barriers on the curves, 8 were under 0.1 eV, and the rest were 0.12 to 2.3 eV. So a high barrier or a small cross-section here doesn't show that the real capture is slow."}, "known_error": "A random sample, of 69 levels of 25 defects, was repeated in HSE06 in a cell about twice as large, at one k-point. In gaps over 2 eV the levels moved by 0.3% of the gap on average, the relaxation energies by 1.5% of their mean and the barriers by 5% of theirs. In narrower gaps those were 1.3%, 7% and 27%, the last mostly in a few cases. Cross-sections typically moved under twofold, but at worst by over 10⁵ (in Ge). By the later, fuller set of those repeats, about one in nine distances between the minima, and one in seven Huang–Rhys factors, moved by 10% or more. Searching 26 crossings in all coordinates changed their barriers by about 20% of their mean, and lowered 5 by over 0.1 eV. In a small cell, VASP's HSE06 repeated 172 sums of the two relaxation energies to 0.3% of their mean in the wider gaps, and to 0.5% in the narrower. In one more it ended in another electronic state, and was 55% higher. A barrier that rests on an extended curve is rough. Searching 61 defects again, with three times the random moves, found a lower state at 7 of their 183 stable charges (4%).", "definitions": "Q is the mass-weighted distance along the straight line from the higher charge's minimum (x = 0) to the lower's (x = 1). A charge's relaxation energy is its energy at the other's structure above its own minimum. Its phonon energy is from the cell's curvature along Q about that minimum, and its Huang–Rhys factor counts the phonons in its relaxation. A barrier on the curves is the least classical energy at which the two states meet, with the carrier at its band's edge. Tunnelling or a crossing off the line can make a real activation energy far lower, and a repulsive centre's field adds to it. Marcus's is (released − λ)²/4λ, for the mean relaxation energy λ, where the two are within twofold. A capture is inverted if it releases more than the final charge's relaxation energy. Light's energies are vertical ones, between the level and that band's edge. They're given where they lie in the gap and both charges keep the carrier on the defect, and don't show that it glows. A width is at half height, for a Gaussian. It takes one vibration along the line for all those in the cell, and so is narrower than they would give wherever soft and stiff ones both take part. A cross-section is for direct capture by many phonons alone, into one final structure, and is the coefficient over √(3kT/m), with the density-of-states mass. It leaves out capture through excited or hydrogen-like states, other vibrations, Auger capture and light, so a real one can be far larger. The carrier is taken to be in its band, though many oxides trap holes by themselves. A host's atom between the sites, with an empty site beside it, has sometimes just swung aside by about 1 Å, with its bonds whole. A small v is a vacancy.", "notes_with_values_in_HSE06_unless_they_name_another_method": ["Some of these results are doubtful; see the notes after them."], "band_gap_eV": {"HSE06": 3.14, "DD-r²SCAN": 3.5, "HISS": 3.68, "r²SCAN": 2.61}, "level_above_valence_band_eV": {"HSE06": 1.83, "DD-r²SCAN": 2.01, "HISS": 2.13, "r²SCAN": 1.48}, "distance_between_the_minima_u½Å": {"HSE06": 1.5, "DD-r²SCAN": 1.46, "HISS": 1.48, "r²SCAN": 1.44}, "longest_move_of_an_atom_Å": {"HSE06": 0.29, "DD-r²SCAN": 0.28, "HISS": 0.29, "r²SCAN": 0.28}, "part_of_each_relaxation_energy_from_ions_beyond_the_cell_eV": 0.09, "states": [{"charge": 1, "net_spin_μB": 1, "structure_in_HSE06": "One As lies on a 4-fold site of Si, with 3 C at 1.92 Å and 1 N at 2.39 Å. One N lies 0.38 Å from a 4-fold site of C, with 3 Si at 1.80 to 1.81 Å. Those two atoms are 2.39 Å apart.", "relaxation_energy_eV": {"HSE06": 0.69, "DD-r²SCAN": 0.7, "HISS": 0.74, "r²SCAN": 0.65}, "phonon_energy_meV": {"HSE06": 47, "DD-r²SCAN": 49, "HISS": 50, "r²SCAN": 47}, "Huang_Rhys_factor": {"HSE06": 14.0, "DD-r²SCAN": 13.0, "HISS": 14.0, "r²SCAN": 13.0}}, {"charge": 0, "net_spin_μB": 0, "structure_in_HSE06": "One As lies on a 4-fold site of Si, with 3 C at 1.95 to 1.97 Å. One N lies 0.67 Å from a 4-fold site of C, with 3 Si at 1.73 to 1.76 Å. Those two atoms are 2.62 Å apart.", "relaxation_energy_eV": {"HSE06": 0.66, "DD-r²SCAN": 0.67, "HISS": 0.72, "r²SCAN": 0.6}, "phonon_energy_meV": {"HSE06": 48, "DD-r²SCAN": 49, "HISS": 51, "r²SCAN": 48}, "Huang_Rhys_factor": {"HSE06": 13.0, "DD-r²SCAN": 12.0, "HISS": 13.0, "r²SCAN": 11.0}}], "electron_capture": {"reaction": "As_Si–N_C(+1) + e⁻ → As_Si–N_C(0)", "centre": "attractive", "energy_released_eV": {"HSE06": 1.31, "DD-r²SCAN": 1.5, "HISS": 1.56, "r²SCAN": 1.12}, "barrier_rests_on_an_extended_curve_in": "HSE06", "Marcus's_barrier_eV": {"HSE06": 0.15, "DD-r²SCAN": 0.24, "HISS": 0.23, "r²SCAN": 0.1}, "emitted_light_eV": {"HSE06": 0.65, "DD-r²SCAN": 0.83, "HISS": 0.83, "r²SCAN": 0.52}, "its_width_at_0_K_eV": {"HSE06": 0.42, "DD-r²SCAN": 0.44, "HISS": 0.46, "r²SCAN": 0.4}, "absorbed_light_that_frees_the_carrier_eV": {"HSE06": 2.0, "DD-r²SCAN": 2.19, "HISS": 2.29, "r²SCAN": 1.77}, "doubts_on_the_cross_section": "An attractive centre often captures much faster through its hydrogen-like states.", "direct_multiphonon_cross_section_at_300_K_cm²": {"HSE06": 1.1e-15, "DD-r²SCAN": 1.3e-16, "HISS": 2.1e-16, "r²SCAN": 3.5e-15}, "its_range_among_the_hybrids_in_decades": 0.9, "in_HSE06": {"coupling_eV_per_u½Å": 0.045, "coupling_taken_at": "As_Si–N_C(0)", "Sommerfeld_factor_at_300_K": 9.5, "coefficient_at_300_K_cm³_per_s": 2.2e-08, "cross_section_cm²": {"150 K": 1.4e-15, "450 K": 1.4e-15}, "its_activation_energy_near_300_K_eV": 0.01}}, "hole_capture": {"reaction": "As_Si–N_C(0) + h⁺ → As_Si–N_C(+1)", "centre": "neutral", "energy_released_eV": {"HSE06": 1.83, "DD-r²SCAN": 2.01, "HISS": 2.13, "r²SCAN": 1.48}, "Marcus's_barrier_eV": {"HSE06": 0.5, "DD-r²SCAN": 0.64, "HISS": 0.67, "r²SCAN": 0.3}, "emitted_light_eV": {"HSE06": 1.14, "DD-r²SCAN": 1.31, "HISS": 1.39, "r²SCAN": 0.84}, "its_width_at_0_K_eV": {"HSE06": 0.46, "DD-r²SCAN": 0.47, "HISS": 0.48, "r²SCAN": 0.45}, "absorbed_light_that_frees_the_carrier_eV": {"HSE06": 2.49, "DD-r²SCAN": 2.67, "HISS": 2.85, "r²SCAN": 2.08}, "direct_multiphonon_cross_section_at_300_K_cm²": {"HSE06": 1.1e-18, "DD-r²SCAN": 8.4e-20, "HISS": 3.8e-20, "r²SCAN": 4.4e-17}, "its_range_among_the_hybrids_in_decades": 1.5, "in_HSE06": {"coupling_eV_per_u½Å": 0.041, "coupling_taken_at": "As_Si–N_C(+1)", "Sommerfeld_factor_at_300_K": 1.0, "coefficient_at_300_K_cm³_per_s": 9.7e-12, "cross_section_cm²": {"150 K": 5.2e-19, "450 K": 3e-18}, "its_activation_energy_near_300_K_eV": 0.05}}, "agreement_between_methods": {"the_level_lies": {"in the gap's upper half": "HSE06, DD-r²SCAN, HISS and r²SCAN"}, "the_lower_barrier_on_the_curves_is": {"the electron's": "HSE06, DD-r²SCAN, HISS and r²SCAN"}, "the_electron's_capture_is": {"inverted": "HSE06, DD-r²SCAN, HISS and r²SCAN"}, "the_hole's_capture_is": {"inverted": "HSE06, DD-r²SCAN, HISS and r²SCAN"}, "range_of_λ_among_the_hybrids_as_percent_of_its_mean": 8}, "atoms_in_HSE06": {"orbital_that_takes_the_carrier": "By Löwdin's projections at x = 0.5 and one k-point, which can make like atoms differ, it has 43% on As1 (mostly p), 21% on N1 (mostly p) and 5% on C1 (mostly p), and 3% on the half of the atoms that is furthest from the defect.", "bonds_and_near_distances_that_change_most_Å_from_+1_to_0": ["As1–N1 2.39 → 2.62", "Si1–N1 1.801 → 1.729", "C2–As1 1.918 → 1.966", "C3–As1 1.919 → 1.963", "Si3–N1 1.805 → 1.761", "Si4–C1 1.879 → 1.836", "Si2–N1 1.805 → 1.765"], "columns": "atom | place at x = 0, in Å from the defect's middle | move to x = 1, in Å | moments at x = 0 and 1, in μB | Bader charges likewise", "nearest_atoms": ["As1 | 0.00 1.12 0.41 | 0.01 -0.07 0.01 | 0.35 0.00 | 1.16 0.90", "N1 | 0.00 -1.12 -0.41 | -0.01 -0.26 -0.13 | 0.22 0.00 | -2.21 -2.37", "Si1 | 0.00 -0.85 -2.19 | 0.00 -0.04 -0.01 | 0.02 0.00 | 2.92 2.94", "Si2 | 1.53 -1.72 0.32 | -0.03 -0.01 -0.03 | 0.01 0.00 | 2.93 2.93", "Si3 | -1.54 -1.73 0.32 | 0.02 -0.02 -0.03 | 0.01 0.00 | 2.93 2.93", "C1 | 0.00 1.05 2.33 | 0.00 0.05 0.04 | 0.05 0.00 | -2.38 -2.48", "C2 | -1.58 1.95 -0.28 | 0.01 0.02 0.01 | 0.04 0.00 | -2.36 -2.44", "C3 | 1.59 1.96 -0.28 | 0.01 0.04 0.01 | 0.04 0.00 | -2.36 -2.44", "Si4 | 0.00 2.84 2.91 | 0.00 0.01 0.01 | 0.03 0.00 | 2.87 2.88"]}, "curves_in_HSE06": {"columns": "x | Q in u½Å | the cell's energy in eV above its own minimum, of As_Si–N_C(+1) | of As_Si–N_C(0). Brackets mark a point that the curve leaves out, as one charge's electrons are changing their state there or before it, and a dash one that wasn't obtained.", "points": ["-2.55 | -3.83 | 2.864 | –", "-1.79 | -2.69 | 1.357 | (2.715)", "-1.04 | -1.57 | 0.546 | (1.817)", "-0.48 | -0.72 | 0.131 | 1.131", "0.00 | 0.00 | 0.000 | 0.568", "0.25 | 0.38 | 0.038 | 0.330", "0.50 | 0.75 | 0.151 | 0.150", "0.75 | 1.13 | 0.340 | 0.038", "1.00 | 1.50 | 0.603 | 0.000", "1.48 | 2.23 | 1.300 | 0.144", "1.98 | 2.98 | 2.273 | 0.601", "2.50 | 3.76 | (3.469) | 1.401", "3.04 | 4.57 | – | 2.605"]}, "host_crystal": {"primitive_cell_Å": ["3.0779 0.0000 0.0000", "-1.5390 2.6655 0.0000", "0.0000 0.0000 10.0772"], "supercell_matrix": [[0, 4, 0], [2, -1, -1], [-5, -2, 0]], "nearest_image_Å": 12.3, "means_over_directions_in_r²SCAN": {"optical_permittivity": 6.64, "static_permittivity": 10.0, "mean_longitudinal_optical_phonon_meV": 121}, "masses_of_one_band_and_valley_in_HSE06": {"electron": {"density_of_states": 0.35, "harmonic_mean": 0.34}, "hole": {"density_of_states": 1.6, "harmonic_mean": 0.68}}}, "notes_on_the_results": {"notes_with_values_in_HSE06_unless_they_name_another_method": ["As_Si–N_C(+1) is never the lowest charge (a negative U), by at least 0.00 eV: +2 and 0 are equal at 1.83 eV from the valence band's edge."]}, "run_times": ["HSE06 relaxation and search for lower electronic states in our DFT code, 3 runs (160 atoms): 28 to 36 s each on one H100.", "HSE06 in our DFT code: both charges' relaxations, the points of both curves, and the searches for lower electronic states (160 atoms): 260 s on one H100.", "HSE06 relaxation of the perfect supercell, and band edges in the primitive cell, in our DFT code (160 atoms): 14 s on one H200.", "HSE06 electron–phonon couplings with the band edges in our DFT code (160 atoms): 135 s on one H100.", "DD-r²SCAN in our DFT code: both charges' relaxations, the points of both curves, and the searches for lower electronic states (160 atoms): 290 s on one H100.", "DD-r²SCAN relaxation of the perfect supercell, and band edges in the primitive cell, in our DFT code (160 atoms): 15 s on one H200.", "HISS in our DFT code: both charges' relaxations, the points of both curves, and the searches for lower electronic states (160 atoms): 270 s on one H100.", "HISS relaxation of the perfect supercell, and band edges in the primitive cell, in our DFT code (160 atoms): 38 s on one H200.", "r²SCAN in our DFT code: both charges' relaxations, the points of both curves, and the searches for lower electronic states (160 atoms): 1,374 s on 32 vCPUs (AMD EPYC 9755).", "r²SCAN relaxation of the perfect supercell, and band edges in the primitive cell, in our DFT code (160 atoms): 17 s on 32 vCPUs (AMD EPYC)."]}